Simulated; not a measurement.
{"formula": "YAs", "space_group": "Fm-3m", "property": "orbital make-up of the electronic states", "method": {"name": "r²SCAN, with Löwdin's projections of the states", "program": "our DFT code", "known_error": "In our tests on 61 crystals, our DFT code and VASP agreed within 0.05 eV on a centre and 1 point on a share nine times in ten, but another choice of orbitals often changes a share by 10 to 60% of itself, and typically moves a centre by 0.1 eV, or by 0.3 for an early metal's d and 0.7 for a metal's p."}, "notes": ["Our DFT code projects the states on free atoms' orbitals, made orthogonal by Löwdin's method, and our own script averages over energy, so counts and shares are approximate.", "A shell's centre is the mean energy of the middle 80% of its filled states, over all its element's atoms, and its marks are the means around their 10% and 90% points. Its count includes its share of the bonds, so a formally empty shell has one too.", "Energies are from the Fermi level, and states are counted down to −17 eV. A shell may have gaps between its marks, so its centre is a mean and needn't be a level. Weight in a distant band can pull a mark far out, and the centre too.", "Densities of states are of both spins, and are converged to about 5%, except beside narrow peaks and in dips. Those at the Fermi level are averaged over about 0.1 eV, so beside a steep edge they take in its tail.", "The rest of the states lies in shells that aren't named, such as most elements' outer s, or in no orbital, as between the atoms. Most metals' empty p shells aren't projected on, so their neighbours' counts and shares take in part of that weight.", "The d shell of Y is wide enough to take in part of the neighbours' states, so its weight in the filled states and at the Fermi level can be too high."], "values": {"filled_shells": {"Y 4d": {"electrons_per_atom": 1.9, "centre_eV": null, "lower_mark_eV": null, "upper_mark_eV": -1.3}, "As 4s": {"electrons_per_atom": 1.5, "centre_eV": -10.35, "lower_mark_eV": -10.8, "upper_mark_eV": -9.9}, "As 4p": {"electrons_per_atom": 4.0, "centre_eV": -2.27, "lower_mark_eV": -3.6, "upper_mark_eV": -1.2}}, "states_at_the_fermi_level_per_eV_per_atom": 0.076, "mean_states_per_eV_per_atom_in_ranges_from_the_fermi_level": {"−1.5 to 0 eV": 0.34, "−0.3 to 0 eV": 0.067, "0 to 0.3 eV": 0.075, "0 to 1.5 eV": 0.17}, "shares_at_the_fermi_level_percent": {"Y 4d": 53, "As 4p": 45, "the rest": 2}, "states_at_the_fermi_level_per_eV_per_atom_of_its_element": {"Y 4d": 0.08, "As 4s": 0.0, "As 4p": 0.068}}, "structure": {"cell": {"a": 5.825}, "sites": [["Y", "4a", 0, 0, 0], ["As", "4b", 0.5, 0.5, 0.5]], "relaxed_in": "r²SCAN", "starting_structure": "a measured one from the Crystallography Open Database"}, "ground_state": {"method": "r²SCAN", "program": "our DFT code", "energy_above_hull_meV_per_atom": 0, "magnetic_order": "none"}, "notes_on_the_results": {"notes": ["Part of Y 4d lies far down, among the s bands, which pull its lower mark down to −9.0 eV, and can pull its centre too, which comes out at −2.81 eV, so neither is given as a value.", "Within 1.5 eV of the Fermi level the density of states, per eV and atom and averaged over about 0.1 eV, is highest (0.91) at the lower end of that range. Within 1.5 eV of the Fermi level it is lowest (0.066) at −0.15 eV."]}, "run_times": {"this_property": ["Our DFT code, r²SCAN single point with density of states (2 atoms, 11×11×11 k-mesh, 20×20×20 k-mesh for the density of states): 3 s on 4 vCPUs (AMD EPYC)."]}}